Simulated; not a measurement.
{"material": "amorphous Si₅₈Al₂₄Sr₁₁B₇ oxide", "family": "silicate glasses and oxynitrides", "design": {"base": "Si", "second": "Sr", "second_percent": 11, "third": "B", "third_percent": 7, "fourth": "Al", "fourth_percent": 24, "nitrogen": 0}, "nominal_atomic_percent": {"Al": 8.78, "B": 2.56, "O": 63.44, "Si": 21.21, "Sr": 4.02}, "method": "One cell of this glass, which learned potentials quenched from the melt and DFT then relaxed. One cell's values scatter about the glass's. Springs kept the hot anions from pairing. So fast a quench leaves more disorder than a real glass has, and the composition may really crystallise or unmix. VASP then calculated the cells in r²SCAN+rVV10 at one k-point, without spin. A cell counts as relaxed if no force is over 0.15 eV/Å. A learned potential proposes how the ions follow a strain or a field, and directions in which it slides are pinned. That can leave one cell's modulus a fifth too high. The moduli are Voigt's averages, an upper bound. Neighbours are counted within 1.32 times the cation's usual distance to its three nearest anions, and their means are over the cations. The mean bond length averages each kind of bond's median. The formation energy is from the elements' crystals and molecules, whose runs had their own cutoff and k-meshes, with no correction. The electrons' responses are plain r²SCAN's. The spectrum is of independent electrons on a finer mesh, with the empty bands raised by HSE06's shift. Tauc's line is fitted where α is 30,000 to 200,000 per cm, and no gap is given where it ends well below the cells' lowest transitions. The index is at 633 nm, from ε∞ in a finite field, with that spectrum's dispersion.", "check_against_measurements": {"summary": "Against measurements on dense films and bulk glasses of oxides and oxynitrides, this method's mean error, and its root-mean-square error in a change, were: density 1% low and 5% (45 cases); Young's modulus 18% low and 21% (29 cases); index 1% high and 3% (34 cases); dielectric constant κ 3% low and 37% (76 cases); Tauc gap 13% low and 23% (31 cases, and 1 with no value). Over amorphous materials of all sorts, they were 1% high and 2% for 50 bond lengths, and 1% high and 13% for 53 coordination numbers. No formation energy or thermal conductivity was compared.", "properties": {"density": {"bar": "met", "least_change_taken_as_resolved": "12%"}, "Young's modulus": {"bar": "missed, with an error in a change of 21% (23% among films), against a bar of 11% and 64% for predicting no change", "least_change_taken_as_resolved": "26%"}, "refractive index": {"bar": "missed, with an error in a change of 4.1% among films, against a bar of 3.5% and 19% for predicting no change", "least_change_taken_as_resolved": "7%"}, "dielectric constant κ": {"bar": "missed, with an error in a change of 37% (45% among films), against a bar of 15% and 90% for predicting no change", "least_change_taken_as_resolved": "57%"}, "Tauc gap": {"bar": "missed, with an error in a change of 23%, against a bar of 9% and 39% for predicting no change", "least_change_taken_as_resolved": "26%"}, "mean bond length": {"bar": "missed, with an error in a change of 2.7% among films, against a bar of 2% and 22% for predicting no change", "least_change_taken_as_resolved": "4%"}, "mean coordination number": {"bar": "missed, with an error in a change of 13% (15% among films), against a bar of 10% and 69% for predicting no change", "least_change_taken_as_resolved": "17%"}}}, "atoms_in_the_cell": {"Al": 8, "B": 2, "O": 61, "Si": 21, "Sr": 4}, "density_g_per_cm3": 2.51, "youngs_modulus_gpa": 61.215, "mean_coordination": 4.257, "mean_bond_length_angstrom": 1.828, "formation_energy_ev_per_atom": -3.037, "bulk_modulus_gpa": 37.862, "shear_modulus_gpa": 24.873, "failures": [], "structure_from_the_learned_potential": {"cubic_cell_side_angstrom": 11.306, "positions_angstrom": {"Al": [[5.356, 5.008, 5.45], [5.311, 8.552, 7.033], [0.123, 8.313, 7.797], [8.481, 9.778, 7.607], [9.556, 3.931, 3.89], [5.875, 6.449, 0.294], [8.549, 6.429, 2.6], [2.86, 0.874, 7.59]], "B": [[6.384, 6.537, 8.65], [5.517, 3.553, 2.798]], "O": [[3.431, 10.872, 8.659], [1.433, 0.835, 3.663], [1.68, 3.881, 9.732], [4.628, 5.481, 0.984], [7.028, 5.112, 6.13], [6.612, 2.567, 6.595], [7.281, 5.753, 1.351], [9.777, 6.371, 10.147], [5.032, 9.116, 5.415], [7.064, 10.664, 10.738], [1.194, 9.654, 8.003], [1.004, 7.131, 8.771], [6.867, 9.214, 7.489], [1.627, 7.268, 4.303], [5.905, 3.315, 9.035], [5.89, 6.166, 9.852], [2.721, 0.551, 5.932], [8.211, 8.428, 10.361], [3.53, 10.638, 3.69], [7.768, 6.618, 8.437], [9.594, 0.286, 11.185], [11.293, 7.715, 6.183], [8.258, 10.257, 3.864], [6.406, 3.225, 1.787], [10.798, 1.312, 1.92], [2.925, 5.567, 2.963], [10.592, 8.939, 4.035], [3.651, 8.48, 7.712], [0.979, 10.976, 0.588], [9.655, 8.32, 8.246], [0.385, 7.776, 11.287], [5.864, 9.74, 2.98], [7.627, 1.645, 9.854], [4.042, 6.214, 5.236], [8.844, 10.99, 8.728], [8.9, 3.395, 5.452], [5.576, 6.843, 7.592], [9.362, 9.839, 6.132], [3.907, 8.03, 3.294], [4.188, 3.259, 2.461], [2.4, 6.171, 10.65], [3.014, 1.726, 10.632], [7.806, 3.936, 10.902], [0.134, 5.174, 0.311], [1.466, 9.752, 5.051], [7.989, 9.397, 1.474], [5.791, 4.216, 3.927], [5.946, 8.212, 0.339], [0.313, 1.925, 10.759], [10.36, 0.347, 4.413], [2.61, 8.766, 10.088], [1.575, 1.709, 8.353], [2.351, 4.029, 0.948], [8.894, 3.879, 2.187], [10.992, 2.929, 3.896], [9.744, 6.928, 1.481], [9.311, 5.676, 3.988], [4.536, 4.162, 6.811], [4.399, 1.698, 7.776], [8.313, 3.728, 8.147], [7.637, 7.708, 3.466]], "Si": [[8.396, 0.229, 10.137], [8.853, 7.386, 9.352], [1.662, 2.2, 9.87], [7.501, 3.23, 9.472], [11.098, 0.689, 0.429], [7.8, 3.709, 6.529], [0.608, 8.394, 4.852], [2.69, 9.458, 8.585], [9.683, 10.214, 4.605], [1.588, 4.788, 11.059], [7.22, 9.148, 0.094], [3.148, 6.777, 3.989], [10.616, 6.57, 0.237], [3.559, 4.646, 1.821], [2.253, 11.098, 4.648], [5.323, 2.942, 7.507], [1.583, 7.541, 10.247], [4.59, 9.372, 3.912], [11.172, 1.408, 3.483], [7.408, 9.24, 2.969], [7.657, 4.114, 1.224]], "Sr": [[2.707, 0.946, 1.555], [5.078, 0.83, 9.918], [3.282, 5.945, 8.031], [8.647, 7.072, 5.786]]}}, "structure_relaxed_by_dft": {"cubic_cell_side_angstrom": 11.253, "positions_angstrom": {"Al": [[5.344, 4.993, 5.392], [5.29, 8.508, 6.98], [0.127, 8.325, 7.769], [8.438, 9.753, 7.582], [9.531, 3.927, 3.872], [5.838, 6.416, 0.304], [8.502, 6.425, 2.619], [2.863, 0.849, 7.595]], "B": [[6.36, 6.503, 8.599], [5.506, 3.52, 2.758]], "O": [[3.492, 10.811, 8.653], [1.464, 0.86, 3.696], [1.588, 3.796, 9.655], [4.612, 5.406, 0.966], [7.009, 5.071, 6.09], [6.565, 2.537, 6.586], [7.244, 5.738, 1.384], [9.73, 6.37, 10.114], [5.021, 9.04, 5.352], [6.97, 10.63, 10.697], [1.207, 9.653, 8.009], [0.986, 7.118, 8.724], [6.836, 9.169, 7.447], [1.615, 7.264, 4.231], [5.905, 3.362, 9.004], [5.91, 6.156, 9.82], [2.83, 0.534, 5.928], [8.105, 8.401, 10.27], [3.517, 10.571, 3.65], [7.752, 6.572, 8.356], [9.474, 0.242, 11.22], [0.009, 7.714, 6.156], [8.236, 10.285, 3.818], [6.398, 3.192, 1.743], [10.782, 1.286, 1.95], [2.878, 5.513, 2.91], [10.552, 8.952, 3.997], [3.619, 8.447, 7.626], [0.91, 10.833, 0.582], [9.613, 8.314, 8.212], [0.426, 7.724, 0.013], [5.852, 9.726, 2.932], [7.587, 1.671, 9.85], [4.015, 6.188, 5.171], [8.789, 10.958, 8.714], [8.853, 3.319, 5.391], [5.538, 6.803, 7.544], [9.318, 9.813, 6.108], [3.907, 7.979, 3.206], [4.174, 3.197, 2.434], [2.391, 6.081, 10.553], [2.914, 1.665, 10.597], [7.829, 3.973, 10.846], [0.123, 5.13, 0.318], [1.478, 9.731, 5.063], [7.971, 9.335, 1.445], [5.777, 4.205, 3.876], [5.872, 8.178, 0.372], [0.222, 1.856, 10.708], [10.332, 0.404, 4.452], [2.653, 8.686, 10.047], [1.491, 1.574, 8.315], [2.331, 3.951, 0.907], [8.881, 3.852, 2.186], [11.002, 2.973, 3.887], [9.698, 6.904, 1.498], [9.264, 5.663, 3.997], [4.517, 4.171, 6.754], [4.323, 1.776, 7.836], [8.316, 3.694, 8.088], [7.613, 7.713, 3.486]], "Si": [[8.318, 0.236, 10.123], [8.803, 7.361, 9.298], [1.567, 2.124, 9.813], [7.502, 3.251, 9.43], [10.996, 0.632, 0.457], [7.772, 3.66, 6.484], [0.613, 8.387, 4.814], [2.712, 9.416, 8.563], [9.645, 10.217, 4.591], [1.557, 4.717, 10.974], [7.143, 9.107, 0.091], [3.126, 6.741, 3.913], [10.575, 6.541, 0.259], [3.53, 4.574, 1.785], [2.291, 11.057, 4.654], [5.289, 2.969, 7.496], [1.601, 7.478, 10.202], [4.585, 9.312, 3.852], [11.157, 1.44, 3.508], [7.398, 9.234, 2.947], [7.649, 4.107, 1.22]], "Sr": [[2.654, 0.808, 1.543], [5.047, 0.924, 9.959], [3.179, 5.956, 7.815], [8.609, 7.044, 5.805]]}}, "run_times": ["melt and quench on the learned potential PET-MAD-S 1.6 (with VASP's single points, to correct its pressure), 6 runs (96 to 101 atoms): 4,794 to 9,386 s each on 4 vCPUs (AMD EPYC).", "r²SCAN+rVV10 relaxation in VASP, 6 runs (96 to 101 atoms): 223 to 1,555 s each on 16 vCPUs (AMD EPYC, Intel Xeon).", "r²SCAN response to a field in VASP, 4 runs (96 to 101 atoms): 1,153 to 2,056 s each on 16 vCPUs (AMD EPYC).", "r²SCAN+rVV10 force constants in VASP, 4 runs (96 to 101 atoms): 466 to 943 s each on 16 vCPUs (AMD EPYC, Intel Xeon).", "r²SCAN+rVV10 elastic constants in VASP, 6 runs (96 to 101 atoms): 745 to 1,012 s each on 16 vCPUs (AMD EPYC, Intel Xeon).", "HSE06 levels in VASP, 4 runs (96 to 101 atoms): 112 to 169 s each on 16 vCPUs (AMD EPYC, Intel Xeon).", "r²SCAN optical spectrum in VASP, 4 runs (96 to 101 atoms): 430 to 806 s each on 16 vCPUs (AMD EPYC, Intel Xeon)."]}